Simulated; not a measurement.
{"title": "Diffusion of Y through Nb, by vacancies", "series": ["Guests in Nb, on the host's site", "Y in elemental metals, on the host's site"], "method": "Plane-wave PAW DFT in our DFT code, in a neutral periodic cell of the ideal crystal, of fixed size, at 0 K, with no zero-point energy or spin–orbit coupling. The learned potential PET-OMat-S 1.0 proposed starting structures, and gives none of the values. r²SCAN relaxed them with quicker settings: a 2×2×2 k-mesh, a smearing of 0.2 eV, coarser grids, larger cores for a host's late metals, and plane waves that fade out around 390 eV. r²SCAN's energies are single points at those structures, on a 5×5×5 mesh (interpolated from a coarser one) with that cutoff at 390 eV and a search for lower electronic and magnetic states, and are extrapolated from a smearing of 0.1 eV to none. PBEsol, RPBE and optB86b-vdW gave single points on the coarse mesh, with spin only where r²SCAN has moments and with those structures stretched to each one's own lattice, and take r²SCAN's correction for the mesh.", "search": "The potential found 3 forms and tried 18 paths between them. r²SCAN then made 5 relaxations, screened the saddles that could matter by single points, and made 3 climbing-image elastic bands, from bent starts. No saddle's vibrations were calculated. The search allows one vacancy, within 5.2 Å of the guest, and at most one host atom on a wrong site, so it leaves out clusters of vacancies. This is diffusion through the perfect lattice, while in a real film grain boundaries are often much faster.", "definitions": "The migration barrier is the highest saddle of the lowest path found on which the guest can travel without end, over the defect's lowest form. The pair has to travel as a whole, so the vacancy must also get round the guest, or leave it and come back. A binding energy is positive where the two attract. The activation energies are the highest saddle over the lone guest on its site, with and without the cost of making the vacancy, and hold at low temperature while few guests are paired. But where a vacancy costs less than the binding energy, most guests on these sites are paired in equilibrium, so the one with equilibrium vacancies counts from the pair, and equals the migration barrier. Clusters aren't allowed for. A guest that prefers another sort of site has to pay that difference too. A removed host atom joins the host. A relaxation volume is by how much the defect would swell a free crystal, and directions are on the conventional cell's three axes.", "known_errors": "Against measurements, the main method's activation energies were 7% off on average (0.23 eV, and at worst 32% too low, for Pt in Pt) for self-diffusion in 9 metals, and 6% off on average (0.22 eV, and at worst 17% too high, for Al in Zr) for 14 solutes in Ni, W, Ti and Zr. Differences between guests in one host were off by 0.28 eV, which is 74% of their mean size, and 10 of the 11 over 0.3 eV had the right sign. That misses our mark for the differences. The barrier wasn't checked apart from the other terms. In tests, a final mesh 1.6 times as dense moved 9 barriers by 0.01 eV on average (0.4% of their size, and 0.03 eV at most), and 21 vacancies' formation energies by 0.03 eV on average (1.4% of their size, and 0.13 eV at most). Cells of twice the size moved 14 barriers by 0.09 eV on average (3.0% of their size, and 0.39 eV at most), and 12 vacancies' formation energies by 0.07 eV on average (2.3% of their size, and 0.29 eV at most). VASP in our DFT code's place moved 7 barriers by 0.01 eV on average (0.3% of their size, and 0.02 eV at most), and 4 vacancies' formation energies by 0.01 eV on average (0.3% of their size, and 0.02 eV at most). The search can miss a lower path or form. Of 53 routes that a test searched again, twice as hard and with other potentials, 4 ended with a saddle or a resting form over 0.1 eV lower, and 2 with one that much higher, by up to 23% of the barrier. Binding energies are less sure in proportion. The denser mesh moved 7 of them by 0.03 eV on average (9% of their size, and 0.06 eV at most), and the larger cells moved 10 by 0.04 eV (10%, and 0.14 eV at most).", "host": {"name": "Nb", "structure": "body-centred cubic", "space_group": "Im-3m (229)", "r²SCAN lattice constants, Å": [3.304, 3.304, 3.304], "r²SCAN bulk modulus, GPa": 175, "supercell": "108 sites, at least 14.02 Å from their images"}, "values": {"migration barrier, eV": {"r²SCAN": 0.97, "PBEsol": 0.98, "RPBE": 0.89, "optB86b-vdW": 0.95}, "vacancy's formation energy, eV": {"r²SCAN": 2.79, "PBEsol": 2.86, "RPBE": 2.61, "optB86b-vdW": 2.8}, "activation energy with equilibrium vacancies, eV": {"r²SCAN": 2.74, "PBEsol": 2.85, "RPBE": 2.57, "optB86b-vdW": 2.79}, "binding energy of the lowest pair, eV": {"r²SCAN": 1.02, "PBEsol": 1.0, "RPBE": 0.93, "optB86b-vdW": 0.96}, "activation energy at a fixed concentration of vacancies, eV": {"r²SCAN": -0.05, "PBEsol": -0.01, "RPBE": -0.04, "optB86b-vdW": -0.01}, "r²SCAN binding energy of a pair 4.67 Å apart, partly with the quicker settings, eV": 0.12, "the path's highest hop that moves the guest": {"in which": "the guest moves 1.32 Å", "its top over the lowest pair, eV": {"r²SCAN": 0.08, "PBEsol": 0.08, "RPBE": 0.09, "optB86b-vdW": 0.08}}, "directions": "That barrier is for travel in all three dimensions.", "agreement": "r²SCAN, PBEsol, RPBE and optB86b-vdW put the migration barrier from 0.89 to 0.98 eV, a spread of 9% of r²SCAN's value."}, "rates": {"about": "Each is log₁₀ of a rate in s⁻¹, as ν exp(−E/kT) with that functional's energy. ν is 2.9 THz, the frequency in a sine-shaped well of the limiting hop's r²SCAN height, length and mass. That leaves out the entropy and the number of equivalent hops, which can add two or more decades, and an error of 0.1 eV is 0.75 decades at 400 °C.", "one pair's passages over the highest saddle": {"100 °C": {"r²SCAN": -0.7, "PBEsol": -0.8, "RPBE": 0.5, "optB86b-vdW": -0.4}, "400 °C": {"r²SCAN": 5.2, "PBEsol": 5.1, "RPBE": 5.8, "optB86b-vdW": 5.4}, "800 °C": {"r²SCAN": 7.9, "PBEsol": 7.9, "RPBE": 8.3, "optB86b-vdW": 8.0}}, "one guest atom's, with equilibrium vacancies": {"100 °C": {"r²SCAN": -24.5, "PBEsol": -26.0, "RPBE": -22.3, "optB86b-vdW": -25.3}, "400 °C": {"r²SCAN": -8.0, "PBEsol": -8.8, "RPBE": -6.8, "optB86b-vdW": -8.4}, "800 °C": {"r²SCAN": -0.4, "PBEsol": -0.9, "RPBE": 0.4, "optB86b-vdW": -0.7}}}, "the lowest form, in r²SCAN": {"form": "The guest lies off the sites, 0.77 Å from the nearest. Empty sites: Nb (0.8 Å from the guest), Nb (2.1 Å from the guest).", "guest's nearest atoms' distances, Å": {"Nb": [2.9, 2.9, 2.91, 3.06, 3.07, 3.07, 3.22, 3.22, 3.22, 3.5, 3.77, 3.77]}, "guest's Bader charge, e": 1.18, "guest's Bader volume, Å³": 16.5, "guest's moment, μB": 0.0, "relaxation volume, Å³": 0.4, "atoms around the guest (x y z from it, Å)": "Nb 1.26 1.27 2.29; Nb 1.26 -2.29 -1.27; Nb -2.29 1.28 -1.28; Nb 2.99 -0.46 0.46; Nb -0.47 3.00 0.46; Nb -0.47 -0.46 -3.00; Nb 1.28 -2.09 2.09; Nb -2.09 1.29 2.08; Nb -2.09 -2.08 -1.29; Nb -2.03 -2.01 2.01"}, "the highest saddle, in r²SCAN": {"on a hop in which": "an atom of Nb moves 2.43 Å", "that atom's nearest atoms' distances, Å": {"Nb": [2.67, 2.84, 2.84, 2.85, 2.85, 2.96, 3.31, 3.31], "Y": [3.22]}, "guest's nearest atoms' distances, Å": {"Nb": [2.94, 2.94, 2.97, 3.05, 3.07, 3.07, 3.13, 3.21, 3.22, 3.22, 3.22, 3.52, 3.52, 3.52]}, "guest's Bader charge, e": 1.2, "guest's Bader volume, Å³": 15.5, "guest's moment, μB": 0.0, "relaxation volume, Å³": 1.5, "atoms around the guest (x y z from it, Å)": "Nb -1.99 -1.56 1.51; Nb 1.56 1.99 1.51; Nb 1.57 -1.57 -1.98; Nb -1.86 1.86 1.55; Nb 1.50 1.88 -1.91; Nb -1.88 -1.50 -1.91; Nb -0.14 0.14 3.13; Nb -1.86 1.86 -1.83; Nb -0.25 -3.20 -0.22; Nb 3.20 0.25 -0.22; Nb 2.20 -2.20 0.84"}, "path": {"about": "Energies here are r²SCAN's with the quicker settings, over form A, which is the lowest with the final ones. These hops can be repeated without end, and each round advances the guest by 0.95 Å along [1 -1 1] on average.", "forms": {"A": {"energy, eV": 0.0, "form": "The guest lies off the sites, 0.77 Å from the nearest. Empty sites: Nb (0.8 Å from the guest), Nb (2.1 Å from the guest)."}, "B": {"energy, eV": 0.9, "form": "The guest is on a site of Nb, 0.1 Å from its centre. Empty site: Nb (4.6 Å from the guest)."}}, "hops": [{"from": "A", "to": "B", "in which": "an atom of Nb moves 2.43 Å", "top, eV": 1.01}, {"from": "B", "to": "A", "in which": "an atom of Nb moves 2.43 Å", "top, eV": 1.01}, {"from": "A", "to": "A", "in which": "the guest moves 1.32 Å", "top, eV": 0.1}]}, "run_times": ["r²SCAN relaxation of the perfect supercell, in our DFT code (108 atoms): 98 s on 16 vCPUs (AMD EPYC).", "r²SCAN single points at the full cutoff, on the fine mesh with a search for lower electronic states, and on the coarse mesh, in our DFT code, 2 runs (107 to 108 atoms): 810 to 901 s each on 16 vCPUs (AMD EPYC).", "single points in PBEsol, RPBE, optB86b-vdW, in our DFT code, 2 runs (107 to 108 atoms): 170 to 197 s each on 8 vCPUs (AMD EPYC).", "relaxations of a reference crystal or molecule in each functional, in our DFT code, 4 runs (1 to 2 atoms): 5 to 22 s each on 8 vCPUs (AMD EPYC, Intel Xeon).", "a search for forms and paths with the learned potential PET-OMat-S 1.0, which only proposes structures (107 atoms): 171 s on 8 vCPUs (AMD EPYC).", "a stretch of the search for the lowest path, which is many r²SCAN relaxations and elastic bands, in our DFT code (107 atoms): 95 s on one H100.", "r²SCAN single points at the full cutoff, on the fine mesh with a search for lower electronic states, and on the coarse mesh, in our DFT code, 4 runs (107 to 108 atoms): 37 to 46 s each on one H100.", "single points in PBEsol, RPBE, optB86b-vdW, in our DFT code, 2 runs (107 to 108 atoms): 19 to 26 s each on one H100.", "a search for single sites' forms with the learned potential PET-OMat-S 1.0, which only proposes structures, 2 runs (107 to 108 atoms): 36 to 119 s each on 4 vCPUs (AMD EPYC).", "r²SCAN relaxations of one site, in our DFT code, 2 runs (107 to 108 atoms): 88 to 144 s each on 8 vCPUs (AMD EPYC, AMD EPYC 9755)."]}